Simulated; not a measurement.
{"formula": "CrSi2", "space_group": "P6_222", "property": "Seebeck coefficient against doping and temperature", "of": {"carriers": "holes"}, "method": {"name": "Boltzmann equation at a constant relaxation time, on HSE06's bands with spin–orbit coupling, as our own script fitted them to its levels and r²SCAN's", "program": "The DFT code and BoltzTraP2 26.3.1", "known_error": "In our tests on 16 doped crystals with gaps under 1 eV in r²SCAN, it missed 66 measured coefficients by 20 μV/K in the median, and nine in ten by under 70."}, "notes": ["BoltzTraP2 interpolated the bands from 166 k-points that symmetry leaves distinct, and misses further points near the edges by about 2 meV.", "In an intermetallic compound of a transition metal, HSE06 can make the gap far too wide.", "Each mass is that of one parabolic band with as many holes and the same conductivity or Seebeck coefficient. Those are of the holes alone, and count the undoped crystal's own among them.", "The values without an axis are for grains of all orientations side by side.", "While one sign of carrier conducts, the coefficient depends on how the relaxation time changes with energy, and not on its length. The second set of values has scattering in proportion to the density of states, which in doped crystals missed measurements by more, nearly always falling short, and sometimes had the wrong sign.", "Doping only moves the Fermi level in the static crystal's bands, which is crude at 10²¹ per cm³. Phonon drag and polarons are left out, and whether the crystal can be so doped or so heated isn't calculated.", "The remaining notes are on the crystal's structure and ground state.", "A real form can lie above another if it is made at high pressure or temperature. DFT can also misrank two forms, as r²SCAN puts rutile above anatase, and hcp Co above bcc.", "r²SCAN puts the magnetic metals Cr, Fe and Co too low in energy beside many of their compounds, so one that has been made can seem unstable, most of all where that element is among its competing phases.", "In an intermetallic compound, boride, carbide or silicide of a transition metal, the gap in r²SCAN can be too wide as well as too narrow."], "caution": "Some of these results are doubtful; see the notes after them.", "structure": {"cell": {"a": 4.365, "c": 6.314}, "sites": [["Cr", "3c", 0.5, 0, 0], ["Si", "6i", 0.1661, 0.3322, 0]], "relaxed_in": "r²SCAN", "starting_structure": "a measured one from the Crystallography Open Database"}, "values": {"net_doping_per_cm3": [1e+18, 1e+19, 1e+20, 1e+21], "seebeck_coefficient_microvolt_per_K": {"300 K": [622, 424, 232, 87], "600 K": [723, 524, 329, 153], "900 K": [760, 585, 388, 202]}, "seebeck_coefficient_with_scattering_by_density_of_states_microvolt_per_K": {"300 K": [567, 370, 178, 38], "600 K": [655, 457, 261, 89], "900 K": [692, 514, 318, 136]}, "seebeck_coefficient_by_axis_microvolt_per_K": {"a": {"300 K": [618, 420, 228, 75], "600 K": [708, 510, 314, 135], "900 K": [727, 572, 376, 192]}, "c": {"300 K": [625, 428, 235, 97], "600 K": [734, 536, 340, 166], "900 K": [782, 593, 396, 208]}}, "conductivity_over_relaxation_time_1e18_per_ohm_m_s": {"300 K": [0.022, 0.22, 2.2, 19], "600 K": [0.019, 0.19, 1.9, 17], "900 K": [0.016, 0.16, 1.6, 14]}, "conductivity_over_relaxation_time_by_axis_1e18_per_ohm_m_s": {"a": {"300 K": [0.016, 0.16, 1.5, 12], "600 K": [0.012, 0.12, 1.2, 10], "900 K": [0.01, 0.098, 0.96, 8.5]}, "c": {"300 K": [0.036, 0.36, 3.5, 31], "600 K": [0.032, 0.32, 3.2, 30], "900 K": [0.029, 0.28, 2.8, 27]}}, "undoped_seebeck_coefficient_microvolt_per_K": {"900 K": 187}, "undoped_seebeck_coefficient_with_scattering_by_density_of_states_microvolt_per_K": {"900 K": 206}, "undoped_seebeck_coefficient_by_axis_microvolt_per_K": {"a": {"900 K": -137}, "c": {"900 K": 601}}, "undoped_conductivity_over_relaxation_time_1e18_per_ohm_m_s": {"900 K": 0.0036}, "undoped_conductivity_over_relaxation_time_by_axis_1e18_per_ohm_m_s": {"a": {"900 K": 0.003}, "c": {"900 K": 0.0047}}, "undoped_carriers_of_each_sign_per_cm3": {"900 K": 1.3e+17}, "fermi_level_below_the_valence_band_top_eV": {"300 K": [-0.12, -0.06, 0.0, 0.11], "600 K": [-0.31, -0.19, -0.07, 0.08], "900 K": [-0.52, -0.34, -0.16, 0.04]}, "conductivity_mass_in_electron_masses": {"300 K": [1.3, 1.3, 1.3, 1.5], "600 K": [1.5, 1.5, 1.5, 1.7], "900 K": [1.8, 1.8, 1.8, 1.9]}, "seebeck_mass_in_electron_masses": {"300 K": [2.7, 2.7, 2.7, 3.1], "600 K": [3.0, 3.0, 3.0, 3.1], "900 K": [3.1, 3.1, 3.2, 3.2]}, "highest_power_factor_over_relaxation_time_1e10_W_per_m_K2_s": {"300 K": 15, "600 K": 39, "900 K": 59}, "doping_at_that_power_factor_per_cm3": {"300 K": 5e+20, "600 K": 1e+21, "900 K": 1e+21}, "seebeck_coefficient_at_that_power_factor_microvolt_per_K": {"300 K": 123, "600 K": 153, "900 K": 202}, "gap_of_these_bands_eV": 1.37}, "ground_state": {"method": "r²SCAN", "program": "dft", "energy_above_hull_meV_per_atom": 21, "magnetic_order": "none"}, "notes_on_the_results": {"notes": ["The bands are r²SCAN's, corrected by a fit to HSE06's own levels at 59 k-points. Near the edges the fit misses a point that is left out of it by about 14 meV, on average.", "The bands have a gap of 1.37 eV, against a gap of 0.57 eV in r²SCAN with spin–orbit coupling.", "Within 0.3 eV of their top, the valence bands have maxima at L (3 valleys), at a point near k = (0, 0, 0.35) (2 valleys, with one spin, 0.23 eV lower) and at a point near k = (0, 0, 0.35) (2 valleys, with one spin, 0.25 eV lower). Here k is in the reciprocal axes of the conventional cell. Valleys with a barrier of under 15 meV between them count as one. Where the coupling parts the spins, a valley that is named for a point may lie beside it.", "The undoped crystal's own electrons and holes change the coefficient by 10 μV/K or more up to 10¹⁸ per cm³ at 900 K, and the second set's often at heavier doping and lower temperature too. Those values hang on the gap, and on giving electrons and holes the same relaxation time.", "The undoped values hang on the gap, and the coefficient above all on the assumption that electrons and holes have the same relaxation time. At 300 and 600 K the gap is too wide for the sums to give them.", "The highest power factor is sought among the dopings of 10¹⁷ to 10²¹ per cm³ that give the coefficient the carriers' own sign, and leave the Fermi level within 0.5 eV of the gap. At 600 and 900 K it is still rising at one of those limits.", "The remaining notes are on the crystal's structure and ground state.", "The crystal lies 21 meV per atom above another structure of this formula, one from the Materials Project in space group I4/mmm."]}, "run_times": {"this_property": ["r²SCAN+SOC single point with band energies, 3 runs (9 atoms, 245 k-points): from 13 s (bands at 20 k-points) to 28 s (bands at 48 k-points) on 16 vCPUs, summing to 65 s.", "r²SCAN+SOC single point with band energies, 2 runs (9 atoms, 245 k-points, bands at 10 k-points): 26 to 30 s each on 4 vCPUs (AMD EPYC).", "Gaussian-process model of a hybrid's correction to the bands, 4 runs: 2 to 3 s each on 4 vCPUs (Intel Xeon), summing to 9 s.", "HSE06+SOC single point with band energies, 3 runs (9 atoms, 75 k-points, light settings): from 4.2 min (bands at 15 k-points) to 6.7 min (bands at 19 k-points) on 16 vCPUs (AMD EPYC), summing to 16 min.", "BoltzTraP2, band interpolation and Boltzmann transport (9 atoms, 20 bands, 166 irreducible k-points): 12 s on 4 vCPUs (Intel Xeon).", "BoltzTraP2, band interpolation and search for valleys (9 atoms, 20 bands, 166 irreducible k-points): 3 s on 4 vCPUs (Intel Xeon).", "Together these used 4.5 vCPU-hours."]}}